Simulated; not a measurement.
{"material": "amorphous B₈₀H₁₀O₅Si₅ at 2.341 g/cm³", "family": "covalent amorphous films", "design": {"base": "B", "second": "H", "second_percent": 10, "third": "Si", "third_percent": 5, "fourth": "O", "fourth_percent": 5, "packing": 99}, "nominal_atomic_percent": {"B": 80.0, "H": 10.0, "O": 5.0, "Si": 5.0}, "method": "One cell of this glass, which learned potentials quenched from the melt and DFT then relaxed. One cell's values scatter about the glass's. Springs hindered gas molecules from forming while it was hot, and O from bonding to C or H. The density is an input. So fast a quench leaves far more dangling bonds than a real film has, and the composition may really crystallise or unmix. VASP then calculated the cells in r²SCAN+rVV10 at one k-point, without spin. A cell counts as relaxed if no force is over 0.15 eV/Å. A learned potential proposes how the ions follow a strain or a field, and directions in which it slides are pinned. That can leave one cell's modulus a fifth too high. The moduli are Voigt's averages, an upper bound. Neighbours are counted within 0.4 Å of the sum of their covalent radii but not across four-membered rings, and their means are over the atoms other than hydrogen. The mean bond length averages each kind of bond's median, and leaves out bonds to hydrogen. The formation energy is from the elements' crystals and molecules, whose runs had their own cutoff and k-meshes, with no correction. The electrons' responses are plain r²SCAN's. The spectrum is of independent electrons on a finer mesh, with the empty bands raised by HSE06's shift. The index is at 633 nm, from ε∞ in a finite field, with that spectrum's dispersion. A defect's absorption can pull a cell's index below √ε∞.", "check_against_measurements": {"summary": "Against measurements on deposited films, at their measured densities, this method's mean error, and its root-mean-square error in a change, were: Young's modulus 15% high and 31% (9 cases, and 4 with no value); index 31% high and 76% (10 cases, and 7 with no value); dielectric constant κ 4% low and 23% (13 cases, and 1 with no value). Over amorphous materials of all sorts, they were 1% high and 2% for 50 bond lengths, and 1% high and 13% for 53 coordination numbers. The index did no better than predicting no change. No formation energy or thermal conductivity was compared.", "properties": {"Young's modulus": {"bar": "missed, with an error in a change of 31%, against a bar of 22% and 143% for predicting no change", "least_change_taken_as_resolved": "37%"}, "dielectric constant κ": {"bar": "missed, with an error in a change of 23%, against a bar of 15% and 40% for predicting no change", "least_change_taken_as_resolved": "27%"}, "mean bond length": {"bar": "missed, with an error in a change of 2.7% among films, against a bar of 2% and 22% for predicting no change", "least_change_taken_as_resolved": "4%"}, "mean coordination number": {"bar": "missed, with an error in a change of 13% (15% among films), against a bar of 10% and 69% for predicting no change", "least_change_taken_as_resolved": "17%"}}, "failed": {"refractive index": "an error in a change of 76%, against a bar of 3.5% and 18% for predicting no change"}}, "atoms_in_the_cell": {"B": 85, "H": 11, "O": 5, "Si": 5}, "density_g_per_cm3": 2.341, "youngs_modulus_gpa": 261.196, "mean_coordination": 5.589, "mean_bond_length_angstrom": 1.771, "formation_energy_ev_per_atom": 0.072, "pressure_gpa": 6.262, "bulk_modulus_gpa": 158.632, "shear_modulus_gpa": 106.561, "hse06_gap_between_levels_at_gamma_ev": 0.412, "failures": ["It gave no response to a field. The electrons didn't reach self-consistency."], "structure_from_the_learned_potential": {"cubic_cell_side_angstrom": 9.345, "positions_angstrom": {"B": [[5.446, 6.336, 4.697], [9.197, 2.323, 3.702], [4.976, 8.985, 7.211], [9.339, 4.475, 1.639], [5.788, 8.087, 4.724], [7.165, 8.384, 3.714], [8.234, 9.263, 6.79], [7.682, 1.114, 8.067], [3.809, 3.712, 3.285], [0.55, 0.579, 6.214], [7.643, 6.285, 0.362], [2.82, 1.016, 2.372], [0.364, 0.768, 4.183], [1.75, 0.891, 8.949], [5.057, 5.434, 6.073], [3.402, 3.239, 0.414], [8.228, 5.704, 4.091], [2.378, 3.544, 5.044], [2.974, 8.361, 4.872], [4.62, 1.906, 0.37], [2.518, 2.898, 2.119], [5.148, 3.438, 0.905], [1.766, 8.943, 7.724], [0.834, 3.643, 4.208], [1.372, 6.489, 4.949], [7.705, 6.889, 3.043], [8.31, 0.633, 5.147], [8.347, 5.794, 5.812], [3.741, 9.316, 6.04], [8.437, 7.174, 1.603], [4.954, 4.567, 7.547], [1.065, 2.421, 8.406], [2.889, 8.697, 3.192], [4.449, 9.052, 4.379], [4.273, 0.62, 1.448], [3.879, 4.315, 1.707], [8.425, 7.363, 4.587], [8.697, 8.837, 1.014], [1.388, 8.795, 4.347], [3.409, 3.981, 7.887], [8.671, 5.468, 8.574], [5.978, 7.137, 3.248], [0.277, 5.077, 4.795], [8.697, 2.534, 8.052], [7.589, 4.183, 6.333], [3.67, 5.691, 7.054], [3.34, 2.116, 3.599], [6.663, 5.26, 5.305], [4.727, 2.742, 6.857], [0.594, 2.366, 6.756], [0.172, 8.239, 7.469], [8.431, 1.597, 6.59], [4.914, 1.122, 6.212], [7.386, 8.527, 5.397], [0.607, 5.105, 3.156], [0.723, 6.164, 1.746], [5.618, 2.385, 5.241], [0.923, 3.353, 2.554], [7.985, 4.028, 7.98], [1.038, 5.774, 8.197], [1.664, 6.71, 0.352], [9.243, 1.294, 9.302], [2.145, 4.721, 7.071], [0.856, 5.587, 6.309], [5.008, 2.491, 3.676], [5.327, 3.722, 2.545], [5.855, 3.919, 6.147], [7.382, 7.975, 0.328], [5.567, 1.939, 1.993], [8.354, 8.934, 8.598], [1.315, 9.31, 2.645], [1.869, 3.893, 8.729], [1.907, 1.309, 7.232], [0.751, 7.934, 1.45], [1.006, 3.806, 5.917], [4.419, 0.887, 3.167], [0.857, 5.103, 0.328], [6.601, 5.56, 3.592], [6.178, 8.028, 6.58], [0.733, 8.736, 9.125], [7.675, 6.977, 8.168], [3.271, 1.724, 6.304], [3.771, 5.757, 5.035], [9.16, 6.578, 7.224], [2.937, 1.514, 0.704]], "H": [[8.175, 4.25, 1.565], [6.32, 4.554, 2.777], [4.521, 8.869, 1.086], [3.192, 7.757, 2.538], [7.24, 9.32, 2.994], [5.252, 7.297, 2.332], [6.269, 8.323, 0.553], [3.656, 5.468, 1.585], [6.713, 1.615, 1.877], [2.848, 6.915, 0.359], [6.541, 5.741, 0.672]], "O": [[0.57, 7.591, 4.588], [2.768, 6.805, 4.854], [6.592, 6.965, 7.337], [2.788, 2.201, 4.959], [3.304, 4.48, 4.432]], "Si": [[9.183, 1.314, 2.004], [6.326, 4.352, 8.968], [3.432, 7.815, 7.588], [7.61, 2.631, 5.009], [5.676, 1.218, 8.202]]}}, "structure_relaxed_by_dft": {"cubic_cell_side_angstrom": 9.345, "positions_angstrom": {"B": [[5.436, 6.318, 4.683], [9.081, 2.088, 3.71], [5.01, 9.056, 7.201], [0.057, 4.303, 1.58], [5.78, 8.102, 4.661], [7.195, 8.328, 3.638], [8.179, 9.288, 6.791], [7.648, 1.114, 8.111], [3.856, 3.765, 3.335], [0.533, 0.484, 6.31], [7.46, 6.241, 0.296], [2.907, 1.137, 2.478], [0.629, 0.848, 4.523], [1.747, 0.92, 9.026], [5.097, 5.529, 6.158], [3.429, 3.268, 0.455], [8.262, 5.671, 4.047], [2.378, 3.606, 5.121], [3.018, 8.348, 4.857], [4.64, 1.932, 0.42], [2.582, 2.944, 2.175], [5.177, 3.465, 0.943], [1.769, 8.943, 7.765], [0.75, 3.511, 4.238], [1.39, 6.46, 4.949], [7.699, 6.807, 2.983], [8.357, 0.838, 5.098], [8.355, 5.859, 5.765], [3.782, 9.338, 6.02], [8.356, 6.99, 1.485], [4.959, 4.606, 7.615], [1.08, 2.402, 8.392], [2.853, 8.73, 3.197], [4.437, 9.041, 4.292], [4.282, 0.671, 1.506], [3.893, 4.351, 1.752], [8.443, 7.364, 4.564], [8.695, 8.647, 1.055], [1.455, 8.775, 4.353], [3.433, 3.93, 7.8], [8.381, 5.526, 8.431], [5.988, 7.11, 3.222], [0.262, 5.021, 4.787], [8.704, 2.524, 8.07], [7.636, 4.259, 6.271], [3.647, 5.707, 7.002], [3.452, 2.178, 3.697], [6.647, 5.257, 5.322], [4.705, 2.799, 6.98], [0.583, 2.367, 6.782], [0.139, 8.272, 7.433], [8.399, 1.618, 6.633], [4.874, 1.226, 6.285], [7.438, 8.651, 5.289], [0.527, 5.001, 3.151], [0.754, 5.924, 1.662], [5.632, 2.456, 5.357], [0.974, 3.338, 2.61], [7.883, 3.951, 7.919], [0.782, 5.471, 8.127], [1.768, 6.474, 0.45], [9.269, 1.385, 9.321], [2.135, 4.653, 6.969], [0.835, 5.61, 6.316], [5.122, 2.562, 3.734], [5.378, 3.779, 2.581], [5.913, 3.95, 6.26], [7.289, 7.972, 0.313], [5.607, 1.957, 2.029], [8.28, 8.923, 8.589], [1.432, 0.398, 3.002], [1.94, 3.802, 8.683], [1.9, 1.305, 7.273], [0.585, 7.516, 0.992], [0.94, 3.78, 5.883], [4.507, 0.97, 3.212], [1.11, 4.927, 0.343], [6.598, 5.513, 3.591], [6.169, 8.139, 6.502], [0.625, 8.814, 9.087], [7.546, 7.047, 8.135], [3.251, 1.754, 6.388], [3.806, 5.796, 5.05], [9.111, 6.606, 7.22], [2.944, 1.567, 0.786]], "H": [[8.226, 4.123, 1.417], [6.418, 4.595, 2.669], [4.481, 8.907, 1.146], [3.001, 7.872, 2.389], [7.315, 9.248, 2.908], [5.277, 7.271, 2.287], [6.224, 8.405, 0.591], [3.721, 5.52, 1.655], [6.745, 1.638, 1.875], [2.878, 6.799, 0.165], [6.317, 5.841, 0.636]], "O": [[0.591, 7.581, 4.536], [2.782, 6.804, 4.824], [6.539, 7.017, 7.221], [2.844, 2.276, 5.027], [3.29, 4.521, 4.459]], "Si": [[9.221, 1.045, 1.944], [6.318, 4.432, 9.017], [3.466, 7.864, 7.576], [7.574, 2.692, 5.055], [5.657, 1.311, 8.218]]}}, "run_times": ["melt and quenches on learned NEPs in LAMMPS, and an anneal on PET-MAD-S 1.6, 6 runs (106 to 108 atoms): 3,624 to 3,923 s each on 4 vCPUs (Intel Xeon).", "r²SCAN+rVV10 relaxation in VASP, 6 runs (106 to 108 atoms): 514 to 1,170 s each on 16 vCPUs (AMD EPYC).", "r²SCAN response to a field in VASP, 3 runs (106 to 108 atoms): 704 to 1,483 s each on 16 vCPUs (AMD EPYC).", "a step, with no result: 3,328 s on 16 vCPUs (AMD EPYC).", "r²SCAN+rVV10 force constants in VASP, 2 runs (106 atoms): 387 to 483 s each on 16 vCPUs (AMD EPYC).", "r²SCAN+rVV10 elastic constants in VASP, 6 runs (106 to 108 atoms): 645 to 1,494 s each on 16 vCPUs (AMD EPYC, Intel Xeon).", "HSE06 levels in VASP, 4 runs (106 to 108 atoms): 48 to 61 s each on 16 vCPUs (AMD EPYC, Intel Xeon).", "r²SCAN optical spectrum in VASP, 4 runs (106 to 108 atoms): 195 to 257 s each on 16 vCPUs (AMD EPYC).", "r²SCAN+rVV10 force constants in VASP, with no result: 340 s on 16 vCPUs (Intel Xeon).", "r²SCAN response to a field in VASP, with no result: 2,775 s on 16 vCPUs (AMD EPYC)."]}